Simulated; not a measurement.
{"material": "NbZn₃ on 6H-SiC(000-1)", "family": "contacts to silicon carbide", "design": {"semiconductor": "6H-SiC", "face": "(000-1)", "contact": "NbZn3"}, "name": "NbZn₃ on 6H-SiC(000-1)", "semiconductor": "6H-SiC", "semiconductor_face": "(000-1)", "contact": "NbZn3", "contact_structure": "relaxed from COD 2310977", "contact_space_group": "Pm-3m", "spin": "none, so any magnetic order is left out", "terminating_element": null, "segregated_element": null, "method": "Periodic cells of alternating semiconductor and contact, each with two interfaces and its own orientation of the contact, which takes the strain. The learned potential PET-MAD chose each cell's endings and arrangement. Our DFT code then relaxed all but the semiconductor's middle in r²SCAN (PAW, 480 eV). A barrier joins r²SCAN's Fermi level to the bulk's HSE06 band edges through the electrostatic potential in that middle, with spin–orbit coupling in the valence edge. It is the named face's, and the interface energy is the mean of that face's and the opposite one's. The interface energy is against the bulk semiconductor and the strained contact, whose strain energy is the learned potential's, at the chemical potentials given, which are in the middle of any range that is left free, and against the pure element for any added atoms. That with no reservoir has each cell at the potentials that favour it least, of those that the two crystals allow. A relaxation has settled once its forces are under 0.12 eV/Å and the next step promises under 0.03 eV, or once they are under 0.35 eV/Å and two steps have gained under 0.03 eV.", "check_against_measurements": {"summary": "This method failed its comparison with measurements on such contacts. Against 8 published barriers of cleanly laid or reacted contacts on bare 6H-SiC, it was 0.39 eV off (root mean square), and 0.18 eV too high on average. Seven more, on oxygen-covered 3C-SiC, were 0.71 eV too low. Over all 15, the difference between two contacts was 0.51 eV off, which is worse than the 0.41 eV of predicting none, and had the right sign in only 12 of 23 pairs that differ by 0.2 eV or more. Most compounds, and interface energies, are unchecked. The calculated gaps are 0.11 to 0.14 eV under the measured ones in Hara's thesis (Kyoto University). So these values are this method's, and aren't known to be a real contact's.", "properties": {}}, "notes": ["on this polar face the barrier is rough, as the potential's slope in the semiconductor's middle is followed in a straight line to the face", "every interface is clean and at 0 K; the search lets the outer 3 to 4 Å of each crystal mix, which for a reactive metal can take up most or all of the contact, as that may be only 11 Å thick", "the search is short and can miss the lowest arrangement, and the barriers have no image lowering or band bending", "the k-mesh is shifted to leave out the zone's centre, so states at a band's very edge aren't sampled; a negative barrier means that the Fermi level lies in the band, and its size is rough", "VASP supplied the band edges' small steps from the k-mesh to the true extrema, and the spin–orbit shift", "the search could add or remove outer atoms, so the element that meets the contact needn't be the one that usually ends this face"], "caution": "Some of these results are doubtful; see the notes after them.", "electron_barrier_eV": 1.65, "hole_barrier_eV": 1.26, "hse06_band_gap_eV": 2.91, "interface_energy_J_per_m2": 1.69, "interface_energy_with_no_reservoir_J_per_m2": 2.0, "values_are": "means over the cells", "cells_without_a_result": 0, "barrier_standard_error_eV": 0.66, "barrier_standard_error_is": "from these cells' scatter", "chemical_potentials_against_the_elements_eV": {"Si": -0.36, "C": -0.36, "Nb": -0.41, "Zn": -0.14}, "cells": [{"contact_face": "(100)", "contact_strains_percent": [0.4, -3.4], "area_angstrom2": 73.8, "formula": "C72Nb19Si81Zn51", "electron_barrier_eV": 0.82, "hole_barrier_eV": 2.09, "interface_energy_J_per_m2": 1.64, "rough_electron_barrier_at_the_opposite_face_eV": 0.88, "k_mesh": [6, 2, 1], "largest_force_eV_per_angstrom": 0.045, "relaxation_settled": true, "thickest_mixed_layer_angstrom": 0.0, "contact_atoms": 70, "contact_atoms_over_3.6_angstrom_from_the_semiconductors": 50, "structure_from_the_learned_potential": {"lattice_angstrom": [[4.615, 2.664, 0.0], [-9.23, 10.658, 0.0], [-0.596, 0.186, 36.028]], "species": ["Zn", "Zn", "Zn", "Zn", "Zn", "Zn", "Zn", "Zn", "Zn", "Zn", "Zn", "Zn", "Zn", "Zn", "Zn", "Zn", "Nb", "Nb", "Nb", "Nb", "Si", "Si", "Si", "Si", "Si", "Si", "Si", "Si", "Si", "C", "C", "C", "C", "C", "C", "C", "C", "C", "Si", "Si", "Si", "Si", "Si", "Si", "Si", "Si", "Si", "C", "C", "C", "C", "C", "C", "C", "C", "C", "Si", "Si", "Si", "Si", "Si", "Si", "Si", "Si", "Si", "C", "C", "C", "C", "C", "C", "C", "C", "C", "Si", "Si", "Si", "Si", "Si", "Si", "Si", "Si", "Si", "C", "C", "C", "C", "C", "C", "C", "C", "C", "Si", "Si", "Si", "Si", "Si", "Si", "Si", "Si", "Si", "C", "C", "C", "C", "C", "C", "C", "C", "C", "Si", "Si", "Si", "Si", "Si", "Si", "Si", "Si", "Si", "C", "C", "C", "C", "C", "C", "C", "C", "C", "Si", "Si", "Si", "Si", "Si", "Si", "Si", "Si", "Si", "C", "C", "C", "C", "C", "C", "C", "C", "C", "Si", "Si", "Si", "Si", "Si", "Si", "Si", "Si", "Si", "C", "C", "C", "C", "C", "C", "C", "C", "C", "Si", "Si", "Si", "Si", "Si", "Si", "Si", "Si", "Si", "Nb", "Nb", "Nb", "Nb", "Zn", "Nb", "Zn", "Zn", "Zn", "Zn", "Zn", "Zn", "Zn", "Zn", "Zn", "Zn", "Zn", "Zn", "Zn", "Zn", "Zn", "Zn", "Zn", "Zn", "Zn", "Nb", "Nb", "Nb", "Nb", "Nb", "Zn", "Zn", "Zn", "Zn", "Zn", "Zn", "Zn", "Zn", "Zn", "Zn", "Zn", "Zn", "Zn", "Zn", "Zn", "Nb", "Nb", "Nb", "Nb", "Nb"], "cartesian_positions_angstrom": [[-0.599, 7.295, -14.524], [-0.131, 1.159, -14.523], [2.147, 2.489, -14.508], [-2.922, 5.942, -14.508], [-5.806, 10.746, -14.517], [-4.368, 8.247, -14.517], [-8.001, 9.415, -14.496], [-2.001, 9.677, -14.496], [-1.485, 3.558, -14.406], [0.801, 4.928, -14.405], [-4.098, 10.064, -12.793], [-5.12, 12.442, -12.718], [-2.552, 7.993, -12.719], [-3.212, 3.968, -12.546], [0.289, 3.226, -12.546], [-6.32, 8.788, -12.517], [-4.678, 6.329, -12.415], [-7.627, 11.437, -12.412], [2.816, 4.125, -12.408], [-1.171, 5.71, -12.404], [3.101, 1.794, -10.415], [-3.052, 7.122, -10.416], [-7.68, 9.754, -10.409], [-6.163, 7.127, -10.411], [-4.585, 9.789, -10.398], [-0.01, 1.817, -10.384], [0.026, 7.08, -10.38], [-1.556, 4.326, -10.329], [1.43, 4.486, -10.328], [-4.609, 6.219, -9.83], [1.54, 0.897, -9.829], [3.047, 3.578, -9.826], [-1.533, 6.182, -9.825], [-4.602, 11.557, -9.754], [-3.063, 8.891, -9.753], [-6.134, 8.895, -9.748], [-0.016, 3.532, -9.65], [1.51, 6.218, -9.65], [-4.612, 6.224, -7.905], [-7.686, 11.548, -7.905], [-1.532, 6.2, -7.895], [3.064, 3.57, -7.895], [-4.61, 11.55, -7.872], [-3.072, 8.885, -7.872], [-6.148, 8.886, -7.867], [-0.005, 3.545, -7.804], [1.527, 6.219, -7.804], [-0.002, 0.016, -7.285], [-1.527, 7.986, -7.284], [-4.611, 7.99, -7.263], [-6.155, 10.665, -7.264], [1.552, 2.656, -7.256], [-3.078, 5.347, -7.256], [-3.073, 10.661, -7.251], [-0.014, 5.328, -7.22], [-1.547, 2.656, -7.22], [-6.154, 10.662, -5.357], [-4.612, 7.991, -5.357], [-3.074, 10.66, -5.352], [-3.078, 5.34, -5.35], [-1.533, 7.992, -5.365], [-1.541, 2.657, -5.333], [-0.008, 5.331, -5.333], [0.001, 0.006, -5.365], [1.548, 2.658, -5.35], [1.538, 0.886, -4.725], [-6.149, 8.884, -4.728], [-4.615, 11.55, -4.73], [-4.617, 6.218, -4.725], [-3.073, 8.88, -4.73], [1.536, 6.223, -4.72], [-1.542, 6.222, -4.718], [3.08, 3.547, -4.718], [0.004, 3.548, -4.72], [1.538, 0.888, -2.831], [-6.153, 8.882, -2.831], [-4.615, 11.546, -2.831], [-4.615, 6.217, -2.831], [-3.077, 8.882, -2.831], [1.538, 6.217, -2.831], [-1.538, 6.217, -2.831], [3.077, 3.553, -2.831], [0.0, 3.553, -2.831], [0.0, 1.776, -2.204], [-7.692, 9.77, -2.204], [-6.153, 12.434, -2.204], [-1.538, 9.77, -2.204], [-4.615, 9.77, -2.204], [0.0, 7.105, -2.204], [-3.077, 7.105, -2.204], [1.538, 4.441, -2.204], [-1.538, 4.441, -2.204], [0.0, 1.776, -0.317], [-7.692, 9.77, -0.317], [-6.153, 12.434, -0.317], [-1.538, 9.77, -0.317], [-4.615, 9.77, -0.317], [0.0, 7.105, -0.317], [-3.077, 7.105, -0.317], [1.538, 4.441, -0.317], [-1.538, 4.441, -0.317], [-6.153, 10.658, 0.307], [-4.615, 7.993, 0.307], [-3.077, 10.658, 0.307], [-3.077, 5.329, 0.307], [-1.538, 7.993, 0.307], [-1.538, 2.664, 0.307], [0.0, 5.329, 0.307], [0.0, 0.0, 0.307], [1.538, 2.664, 0.307], [-6.153, 10.658, 2.2], [-4.615, 7.993, 2.2], [-3.077, 10.658, 2.2], [-3.077, 5.329, 2.2], [-1.538, 7.993, 2.2], [-1.538, 2.664, 2.2], [0.0, 5.329, 2.2], [0.0, 0.0, 2.2], [1.538, 2.664, 2.2], [0.0, 1.776, 2.831], [-7.692, 9.77, 2.831], [-6.153, 12.434, 2.831], [-1.538, 9.77, 2.831], [-4.615, 9.77, 2.831], [0.0, 7.105, 2.831], [-3.077, 7.105, 2.831], [1.538, 4.441, 2.831], [-1.538, 4.441, 2.831], [-0.008, 1.771, 4.734], [-7.697, 9.776, 4.71], [-6.156, 12.438, 4.739], [-1.547, 9.768, 4.702], [-4.606, 9.764, 4.705], [-0.004, 7.11, 4.709], [-3.08, 7.098, 4.71], [1.543, 4.43, 4.733], [-1.53, 4.433, 4.709], [1.528, 0.892, 5.367], [-6.152, 8.887, 5.303], [-4.611, 11.538, 5.341], [-4.632, 6.23, 5.343], [-3.07, 8.864, 5.344], [1.54, 6.218, 5.32], [-1.536, 6.207, 5.328], [3.08, 3.553, 5.432], [0.003, 3.541, 5.37], [-6.151, 8.898, 7.161], [-3.095, 3.582, 7.183], [-1.54, 6.195, 7.2], [-4.6, 11.505, 7.219], [1.527, 0.885, 7.256], [-4.65, 6.253, 7.229], [-3.054, 8.844, 7.234], [0.001, 3.551, 7.266], [3.087, 3.555, 7.376], [-3.116, 5.375, 7.786], [-3.024, 10.611, 7.786], [-6.163, 10.666, 7.823], [0.016, 5.318, 7.824], [-4.626, 8.056, 7.864], [-1.526, 7.933, 7.875], [-1.564, 2.741, 7.931], [-4.582, 13.243, 7.94], [1.526, 2.651, 7.951], [-3.414, 5.312, 9.642], [-2.724, 10.667, 9.642], [0.204, 5.479, 9.698], [-6.341, 10.511, 9.699], [-4.918, 8.418, 9.727], [-1.217, 7.575, 9.734], [-1.944, 3.233, 9.761], [-4.167, 12.76, 9.768], [1.523, 2.653, 9.862], [-1.676, 5.508, 11.467], [-4.463, 10.472, 11.472], [-5.386, 6.67, 11.511], [1.795, 4.488, 11.635], [-3.072, 7.99, 11.618], [1.295, 0.845, 11.652], [3.49, 2.341, 11.671], [-0.399, 2.99, 11.684], [0.577, 6.929, 12.021], [-6.723, 9.066, 12.026], [-0.762, 1.333, 13.625], [-3.528, 6.176, 13.616], [-2.615, 9.815, 13.622], [-4.864, 8.522, 13.643], [-1.275, 7.464, 13.643], [-2.158, 3.694, 13.65], [-3.98, 12.293, 13.661], [0.075, 4.998, 13.678], [-6.212, 10.994, 13.686], [1.547, 2.668, 13.687], [-0.313, 3.186, 15.621], [3.406, 2.15, 15.622], [-3.07, 7.988, 15.597], [0.594, 6.921, 15.573], [-6.737, 9.065, 15.577], [1.989, 4.534, 15.613], [1.099, 0.808, 15.621], [-5.38, 6.659, 15.619], [-1.715, 5.583, 15.635], [-4.426, 10.398, 15.64], [-2.149, 3.727, 17.601], [1.547, 2.684, 17.593], [-4.916, 8.522, 17.588], [-1.219, 7.446, 17.586], [-3.984, 12.256, 17.592], [-0.768, 1.35, 17.585], [-6.295, 10.924, 17.589], [-3.528, 6.116, 17.594], [0.163, 5.068, 17.598], [-2.608, 9.86, 17.594], [-0.286, 3.22, 19.595], [3.389, 2.136, 19.562], [-3.072, 7.986, 19.564], [0.646, 6.928, 19.596], [-6.778, 9.051, 19.598], [2.018, 4.554, 19.587], [1.073, 0.814, 19.53], [-5.378, 6.645, 19.532], [-1.662, 5.594, 19.58], [-4.475, 10.38, 19.567]]}, "structure_relaxed_in_r2scan": {"lattice_angstrom": [[4.615, 2.664, 0.0], [-9.23, 10.658, 0.0], [-0.553, 0.201, 36.043]], "species": ["Zn", "Zn", "Zn", "Zn", "Zn", "Zn", "Zn", "Zn", "Zn", "Zn", "Zn", "Zn", "Zn", "Zn", "Zn", "Zn", "Nb", "Nb", "Nb", "Nb", "Si", "Si", "Si", "Si", "Si", "Si", "Si", "Si", "Si", "C", "C", "C", "C", "C", "C", "C", "C", "C", "Si", "Si", "Si", "Si", "Si", "Si", "Si", "Si", "Si", "C", "C", "C", "C", "C", "C", "C", "C", "C", "Si", "Si", "Si", "Si", "Si", "Si", "Si", "Si", "Si", "C", "C", "C", "C", "C", "C", "C", "C", "C", "Si", "Si", "Si", "Si", "Si", "Si", "Si", "Si", "Si", "C", "C", "C", "C", "C", "C", "C", "C", "C", "Si", "Si", "Si", "Si", "Si", "Si", "Si", "Si", "Si", "C", "C", "C", "C", "C", "C", "C", "C", "C", "Si", "Si", "Si", "Si", "Si", "Si", "Si", "Si", "Si", "C", "C", "C", "C", "C", "C", "C", "C", "C", "Si", "Si", "Si", "Si", "Si", "Si", "Si", "Si", "Si", "C", "C", "C", "C", "C", "C", "C", "C", "C", "Si", "Si", "Si", "Si", "Si", "Si", "Si", "Si", "Si", "C", "C", "C", "C", "C", "C", "C", "C", "C", "Si", "Si", "Si", "Si", "Si", "Si", "Si", "Si", "Si", "Nb", "Nb", "Nb", "Nb", "Zn", "Nb", "Zn", "Zn", "Zn", "Zn", "Zn", "Zn", "Zn", "Zn", "Zn", "Zn", "Zn", "Zn", "Zn", "Zn", "Zn", "Zn", "Zn", "Zn", "Zn", "Nb", "Nb", "Nb", "Nb", "Nb", "Zn", "Zn", "Zn", "Zn", "Zn", "Zn", "Zn", "Zn", "Zn", "Zn", "Zn", "Zn", "Zn", "Zn", "Zn", "Nb", "Nb", "Nb", "Nb", "Nb"], "cartesian_positions_angstrom": [[-0.622, 7.28, -14.531], [-0.162, 1.156, -14.528], [2.127, 2.475, -14.517], [-2.951, 5.941, -14.522], [-5.85, 10.734, -14.54], [-4.402, 8.222, -14.538], [-8.054, 9.394, -14.516], [-2.048, 9.645, -14.518], [-1.529, 3.53, -14.438], [0.749, 4.909, -14.443], [-4.164, 10.037, -12.805], [-5.158, 12.437, -12.717], [-2.581, 7.975, -12.716], [-3.276, 3.975, -12.605], [0.272, 3.178, -12.599], [-6.394, 8.745, -12.576], [-4.715, 6.325, -12.405], [-7.648, 11.407, -12.403], [2.772, 4.121, -12.41], [-1.213, 5.675, -12.409], [3.116, 1.796, -10.418], [-3.041, 7.128, -10.417], [-7.668, 9.749, -10.413], [-6.16, 7.136, -10.414], [-4.57, 9.795, -10.422], [-0.006, 1.816, -10.388], [0.031, 7.078, -10.389], [-1.563, 4.308, -10.345], [1.412, 4.484, -10.344], [-4.6, 6.217, -9.83], [1.547, 0.902, -9.829], [3.047, 3.577, -9.815], [-1.533, 6.178, -9.816], [-4.592, 11.56, -9.741], [-3.053, 8.893, -9.742], [-6.119, 8.901, -9.743], [-0.022, 3.525, -9.641], [1.503, 6.211, -9.642], [-4.606, 6.222, -7.905], [-7.682, 11.551, -7.904], [-1.527, 6.199, -7.894], [3.068, 3.571, -7.893], [-4.603, 11.554, -7.873], [-3.063, 8.886, -7.874], [-6.138, 8.89, -7.869], [-0.004, 3.541, -7.802], [1.526, 6.218, -7.802], [0.002, 0.019, -7.274], [-1.52, 7.985, -7.274], [-4.603, 7.99, -7.256], [-6.15, 10.669, -7.255], [1.554, 2.658, -7.246], [-3.075, 5.345, -7.247], [-3.065, 10.664, -7.244], [-0.011, 5.324, -7.21], [-1.548, 2.657, -7.21], [-6.152, 10.663, -5.358], [-4.61, 7.992, -5.358], [-3.071, 10.661, -5.354], [-3.076, 5.342, -5.349], [-1.53, 7.992, -5.364], [-1.541, 2.658, -5.331], [-0.007, 5.33, -5.331], [0.004, 0.008, -5.363], [1.55, 2.659, -5.349], [1.54, 0.887, -4.72], [-6.147, 8.885, -4.723], [-4.612, 11.552, -4.727], [-4.615, 6.219, -4.72], [-3.07, 8.881, -4.727], [1.537, 6.224, -4.716], [-1.54, 6.222, -4.713], [3.081, 3.549, -4.713], [0.005, 3.548, -4.716], [1.538, 0.888, -2.831], [-6.153, 8.882, -2.831], [-4.615, 11.546, -2.831], [-4.615, 6.217, -2.831], [-3.077, 8.882, -2.831], [1.538, 6.217, -2.831], [-1.538, 6.217, -2.831], [3.077, 3.553, -2.831], [0.0, 3.553, -2.831], [0.0, 1.776, -2.204], [-7.692, 9.77, -2.204], [-6.153, 12.434, -2.204], [-1.538, 9.77, -2.204], [-4.615, 9.77, -2.204], [0.0, 7.105, -2.204], [-3.077, 7.105, -2.204], [1.538, 4.441, -2.204], [-1.538, 4.441, -2.204], [0.0, 1.776, -0.317], [-7.692, 9.77, -0.317], [-6.153, 12.434, -0.317], [-1.538, 9.77, -0.317], [-4.615, 9.77, -0.317], [0.0, 7.105, -0.317], [-3.077, 7.105, -0.317], [1.538, 4.441, -0.317], [-1.538, 4.441, -0.317], [-6.153, 10.658, 0.307], [-4.615, 7.993, 0.307], [-3.077, 10.658, 0.307], [-3.077, 5.329, 0.307], [-1.538, 7.993, 0.307], [-1.538, 2.664, 0.307], [0.0, 5.329, 0.307], [0.0, 0.0, 0.307], [1.538, 2.664, 0.307], [-6.153, 10.658, 2.2], [-4.615, 7.993, 2.2], [-3.077, 10.658, 2.2], [-3.077, 5.329, 2.2], [-1.538, 7.993, 2.2], [-1.538, 2.664, 2.2], [0.0, 5.329, 2.2], [0.0, 0.0, 2.2], [1.538, 2.664, 2.2], [0.0, 1.776, 2.831], [-7.692, 9.77, 2.831], [-6.153, 12.434, 2.831], [-1.538, 9.77, 2.831], [-4.615, 9.77, 2.831], [0.0, 7.105, 2.831], [-3.077, 7.105, 2.831], [1.538, 4.441, 2.831], [-1.538, 4.441, 2.831], [-0.007, 1.775, 4.736], [-7.696, 9.778, 4.712], [-6.157, 12.441, 4.742], [-1.548, 9.77, 4.704], [-4.607, 9.764, 4.707], [-0.006, 7.113, 4.71], [-3.081, 7.1, 4.71], [1.542, 4.434, 4.736], [-1.53, 4.438, 4.71], [1.526, 0.893, 5.364], [-6.153, 8.888, 5.303], [-4.611, 11.539, 5.337], [-4.635, 6.233, 5.34], [-3.071, 8.864, 5.342], [1.539, 6.225, 5.318], [-1.537, 6.211, 5.324], [3.081, 3.558, 5.428], [0.002, 3.545, 5.366], [-6.156, 8.9, 7.164], [-3.099, 3.59, 7.182], [-1.542, 6.207, 7.2], [-4.606, 11.51, 7.217], [1.527, 0.891, 7.261], [-4.651, 6.258, 7.229], [-3.063, 8.85, 7.236], [-0.0, 3.564, 7.266], [3.077, 3.562, 7.378], [-3.117, 5.387, 7.781], [-3.032, 10.616, 7.782], [-6.166, 10.669, 7.815], [0.012, 5.331, 7.817], [-4.633, 8.055, 7.863], [-1.531, 7.945, 7.875], [-1.566, 2.751, 7.926], [-4.592, 13.25, 7.935], [1.517, 2.657, 7.948], [-3.384, 5.289, 9.644], [-2.743, 10.694, 9.642], [0.203, 5.51, 9.694], [-6.322, 10.482, 9.696], [-4.921, 8.405, 9.726], [-1.215, 7.589, 9.732], [-1.934, 3.212, 9.755], [-4.19, 12.797, 9.756], [1.521, 2.657, 9.861], [-1.667, 5.529, 11.47], [-4.46, 10.464, 11.471], [-5.365, 6.665, 11.53], [1.803, 4.488, 11.613], [-3.058, 7.995, 11.666], [1.298, 0.832, 11.624], [3.491, 2.316, 11.695], [-0.396, 3.007, 11.702], [0.595, 6.932, 12.04], [-6.72, 9.054, 12.04], [-0.758, 1.331, 13.632], [-3.512, 6.179, 13.64], [-2.61, 9.806, 13.641], [-4.861, 8.519, 13.674], [-1.262, 7.465, 13.676], [-2.137, 3.688, 13.677], [-3.992, 12.299, 13.682], [0.101, 4.984, 13.689], [-6.228, 11.0, 13.693], [1.552, 2.664, 13.686], [-0.302, 3.187, 15.628], [3.402, 2.143, 15.634], [-3.063, 7.992, 15.617], [0.615, 6.917, 15.598], [-6.743, 9.067, 15.598], [2.007, 4.525, 15.622], [1.096, 0.802, 15.632], [-5.371, 6.662, 15.612], [-1.697, 5.585, 15.621], [-4.432, 10.399, 15.62], [-2.137, 3.729, 17.596], [1.545, 2.679, 17.594], [-4.909, 8.524, 17.588], [-1.224, 7.453, 17.58], [-3.984, 12.247, 17.598], [-0.765, 1.338, 17.593], [-6.29, 10.911, 17.595], [-3.523, 6.112, 17.586], [0.168, 5.073, 17.596], [-2.608, 9.867, 17.594], [-0.286, 3.22, 19.583], [3.392, 2.133, 19.554], [-3.064, 7.986, 19.547], [0.649, 6.922, 19.582], [-6.775, 9.045, 19.594], [2.026, 4.545, 19.581], [1.077, 0.811, 19.532], [-5.366, 6.642, 19.528], [-1.664, 5.598, 19.577], [-4.469, 10.375, 19.581]]}}, {"contact_face": "(111)", "contact_strains_percent": [-3.4, -3.4], "area_angstrom2": 24.6, "formula": "C27Nb5Si27Zn18", "electron_barrier_eV": 2.95, "hole_barrier_eV": -0.04, "interface_energy_J_per_m2": 1.53, "rough_electron_barrier_at_the_opposite_face_eV": 0.62, "k_mesh": [6, 6, 1], "largest_force_eV_per_angstrom": 0.05, "relaxation_settled": true, "thickest_mixed_layer_angstrom": 0.0, "contact_atoms": 23, "contact_atoms_over_3.6_angstrom_from_the_semiconductors": 16, "structure_from_the_learned_potential": {"lattice_angstrom": [[4.615, 2.664, 0.0], [-4.615, 2.664, 0.0], [1.525, 0.886, 36.321]], "species": ["Nb", "Zn", "Zn", "Zn", "Zn", "Zn", "Zn", "Nb", "Si", "Si", "Si", "C", "C", "C", "Si", "Si", "Si", "C", "C", "C", "Si", "Si", "Si", "C", "C", "C", "Si", "Si", "Si", "C", "C", "C", "Si", "Si", "Si", "C", "C", "C", "Si", "Si", "Si", "C", "C", "C", "Si", "Si", "Si", "C", "C", "C", "Si", "Si", "Si", "C", "C", "C", "Si", "Si", "Si", "C", "C", "C", "Zn", "Zn", "Zn", "Zn", "Zn", "Zn", "Nb", "Zn", "Zn", "Nb", "Zn", "Zn", "Zn", "Nb", "Zn"], "cartesian_positions_angstrom": [[1.55, 0.89, -14.972], [3.852, 2.231, -14.896], [1.561, 3.553, -14.894], [-0.764, 2.212, -14.894], [-3.814, 2.22, -12.713], [-1.534, 3.577, -12.712], [0.763, 2.206, -12.711], [-1.53, 0.89, -12.469], [-1.532, 4.415, -10.381], [1.511, 4.449, -10.382], [0.019, 1.799, -10.381], [-1.539, 0.89, -9.828], [1.538, 0.89, -9.738], [-0.001, 3.556, -9.721], [-1.539, 0.891, -7.895], [1.539, 0.89, -7.859], [0.0, 3.555, -7.854], [-0.007, 0.007, -7.254], [1.546, 2.67, -7.253], [-1.539, 2.658, -7.253], [-1.538, 2.661, -5.351], [-0.003, 0.004, -5.352], [1.543, 2.667, -5.351], [1.539, 0.889, -4.726], [-1.538, 0.889, -4.719], [0.001, 3.554, -4.727], [1.538, 0.888, -2.831], [-1.538, 0.888, -2.831], [0.0, 3.553, -2.831], [0.0, 1.776, -2.204], [1.538, 4.441, -2.204], [-1.538, 4.441, -2.204], [0.0, 1.776, -0.317], [1.538, 4.441, -0.317], [-1.538, 4.441, -0.317], [-1.538, 2.664, 0.307], [0.0, 0.0, 0.307], [1.538, 2.664, 0.307], [-1.538, 2.664, 2.2], [0.0, 0.0, 2.2], [1.538, 2.664, 2.2], [0.0, 1.776, 2.831], [1.538, 4.441, 2.831], [-1.538, 4.441, 2.831], [0.0, 1.775, 4.729], [1.539, 4.438, 4.729], [-1.539, 4.438, 4.729], [1.538, 0.885, 5.347], [-1.537, 0.885, 5.347], [-0.0, 3.551, 5.347], [-0.001, 3.548, 7.252], [1.539, 0.885, 7.253], [-1.538, 0.883, 7.253], [0.001, -0.004, 7.859], [1.537, 2.661, 7.86], [-1.539, 2.659, 7.86], [-4.613, 2.661, 9.78], [1.536, 2.66, 9.781], [-1.538, 2.657, 9.781], [-3.08, 3.544, 10.358], [0.005, 3.546, 10.357], [-1.54, 0.888, 10.358], [-2.85, 3.666, 12.315], [-0.218, 3.687, 12.316], [3.064, 3.29, 12.316], [0.747, 0.429, 14.504], [0.784, 3.093, 14.508], [-1.543, 1.792, 14.508], [-1.542, 4.436, 14.568], [0.012, 4.435, 16.841], [2.3, 3.112, 16.842], [-0.003, 1.771, 16.818], [-2.315, 3.097, 16.843], [1.532, 1.772, 19.104], [-0.767, 3.098, 19.105], [1.536, 4.438, 19.152], [3.848, 3.114, 19.107]]}, "structure_relaxed_in_r2scan": {"lattice_angstrom": [[4.615, 2.664, 0.0], [-4.615, 2.664, 0.0], [1.539, 0.885, 36.362]], "species": ["Nb", "Zn", "Zn", "Zn", "Zn", "Zn", "Zn", "Nb", "Si", "Si", "Si", "C", "C", "C", "Si", "Si", "Si", "C", "C", "C", "Si", "Si", "Si", "C", "C", "C", "Si", "Si", "Si", "C", "C", "C", "Si", "Si", "Si", "C", "C", "C", "Si", "Si", "Si", "C", "C", "C", "Si", "Si", "Si", "C", "C", "C", "Si", "Si", "Si", "C", "C", "C", "Si", "Si", "Si", "C", "C", "C", "Zn", "Zn", "Zn", "Zn", "Zn", "Zn", "Nb", "Zn", "Zn", "Nb", "Zn", "Zn", "Zn", "Nb", "Zn"], "cartesian_positions_angstrom": [[1.541, 0.889, -14.967], [3.841, 2.232, -14.916], [1.552, 3.556, -14.91], [-0.77, 2.21, -14.915], [-3.821, 2.21, -12.725], [-1.532, 3.58, -12.728], [0.75, 2.209, -12.725], [-1.536, 0.889, -12.432], [-1.529, 4.4, -10.392], [1.5, 4.456, -10.39], [0.034, 1.805, -10.391], [-1.537, 0.889, -9.853], [1.54, 0.889, -9.736], [0.001, 3.553, -9.718], [-1.538, 0.888, -7.893], [1.539, 0.889, -7.859], [0.0, 3.553, -7.852], [-0.007, 0.006, -7.257], [1.548, 2.669, -7.256], [-1.54, 2.655, -7.256], [-1.538, 2.659, -5.351], [-0.004, 0.004, -5.351], [1.544, 2.666, -5.351], [1.539, 0.888, -4.733], [-1.538, 0.888, -4.724], [0.0, 3.553, -4.734], [1.538, 0.888, -2.831], [-1.538, 0.888, -2.831], [0.0, 3.553, -2.831], [0.0, 1.776, -2.204], [1.538, 4.441, -2.204], [-1.538, 4.441, -2.204], [0.0, 1.776, -0.317], [1.538, 4.441, -0.317], [-1.538, 4.441, -0.317], [-1.538, 2.664, 0.307], [0.0, 0.0, 0.307], [1.538, 2.664, 0.307], [-1.538, 2.664, 2.2], [0.0, 0.0, 2.2], [1.538, 2.664, 2.2], [0.0, 1.776, 2.831], [1.538, 4.441, 2.831], [-1.538, 4.441, 2.831], [-0.0, 1.776, 4.729], [1.538, 4.44, 4.729], [-1.538, 4.441, 4.728], [1.538, 0.888, 5.343], [-1.539, 0.889, 5.344], [-0.0, 3.553, 5.344], [-0.001, 3.55, 7.245], [1.538, 0.886, 7.244], [-1.539, 0.885, 7.245], [0.001, 0.001, 7.856], [1.537, 2.664, 7.856], [-1.538, 2.662, 7.856], [-4.613, 2.67, 9.771], [1.534, 2.669, 9.771], [-1.538, 2.664, 9.77], [-3.079, 3.551, 10.353], [0.002, 3.552, 10.353], [-1.54, 0.891, 10.353], [-2.839, 3.638, 12.309], [-0.203, 3.712, 12.31], [3.034, 3.29, 12.308], [0.743, 0.424, 14.503], [0.787, 3.098, 14.507], [-1.555, 1.797, 14.505], [-1.546, 4.437, 14.621], [0.006, 4.439, 16.866], [2.303, 3.11, 16.869], [-0.002, 1.774, 16.841], [-2.309, 3.101, 16.87], [1.542, 1.776, 19.128], [-0.766, 3.102, 19.134], [1.544, 4.439, 19.164], [3.853, 3.109, 19.134]]}}, {"contact_face": "(110)", "contact_strains_percent": [5.1, -3.4], "area_angstrom2": 65.6, "formula": "C64Nb17Si72Zn49", "electron_barrier_eV": 1.18, "hole_barrier_eV": 1.72, "interface_energy_J_per_m2": 1.89, "rough_electron_barrier_at_the_opposite_face_eV": 1.25, "k_mesh": [6, 2, 1], "largest_force_eV_per_angstrom": 0.1, "relaxation_settled": true, "thickest_mixed_layer_angstrom": 0.0, "contact_atoms": 66, "contact_atoms_over_3.6_angstrom_from_the_semiconductors": 43, "structure_from_the_learned_potential": {"lattice_angstrom": [[4.615, 2.664, 0.0], [-6.153, 10.658, 0.0], [1.411, 1.706, 37.399]], "species": ["Nb", "Nb", "Zn", "Zn", "Nb", "Zn", "Zn", "Zn", "Zn", "Zn", "Zn", "Zn", "Zn", "Zn", "Zn", "Zn", "Nb", "Nb", "Si", "Si", "Si", "Si", "Si", "Si", "Si", "Si", "C", "C", "C", "C", "C", "C", "C", "C", "Si", "Si", "Si", "Si", "Si", "Si", "Si", "Si", "C", "C", "C", "C", "C", "C", "C", "C", "Si", "Si", "Si", "Si", "Si", "Si", "Si", "Si", "C", "C", "C", "C", "C", "C", "C", "C", "Si", "Si", "Si", "Si", "Si", "Si", "Si", "Si", "C", "C", "C", "C", "C", "C", "C", "C", "Si", "Si", "Si", "Si", "Si", "Si", "Si", "Si", "C", "C", "C", "C", "C", "C", "C", "C", "Si", "Si", "Si", "Si", "Si", "Si", "Si", "Si", "C", "C", "C", "C", "C", "C", "C", "C", "Si", "Si", "Si", "Si", "Si", "Si", "Si", "Si", "C", "C", "C", "C", "C", "C", "C", "C", "Si", "Si", "Si", "Si", "Si", "Si", "Si", "Si", "C", "C", "C", "C", "C", "C", "C", "C", "Si", "Si", "Si", "Si", "Si", "Si", "Si", "Si", "Zn", "Nb", "Zn", "Zn", "Nb", "Nb", "Zn", "Zn", "Zn", "Zn", "Zn", "Zn", "Nb", "Nb", "Nb", "Zn", "Zn", "Zn", "Zn", "Zn", "Zn", "Zn", "Zn", "Zn", "Zn", "Zn", "Zn", "Nb", "Nb", "Nb", "Zn", "Zn", "Zn", "Zn", "Zn", "Zn", "Zn", "Zn", "Zn", "Nb", "Nb", "Nb", "Zn", "Zn", "Zn", "Zn", "Zn", "Zn"], "cartesian_positions_angstrom": [[0.598, 2.728, -15.15], [-3.494, 9.816, -15.151], [2.908, 4.074, -15.126], [-1.173, 11.142, -15.127], [-1.355, 6.326, -15.023], [0.961, 7.666, -14.957], [0.471, 0.273, -13.945], [-3.415, 12.241, -13.941], [0.872, 4.981, -13.634], [-1.412, 8.928, -13.634], [-1.501, 3.709, -13.478], [-3.699, 7.504, -13.476], [-0.023, 7.098, -12.714], [-3.615, 9.962, -12.524], [0.667, 2.553, -12.523], [-2.266, 5.801, -12.478], [3.078, 3.709, -12.344], [-1.407, 11.471, -12.343], [-3.096, 12.425, -10.459], [-1.542, 9.713, -10.427], [1.489, 4.47, -10.428], [-1.578, 4.442, -10.403], [-3.096, 7.072, -10.402], [-0.005, 7.104, -10.355], [-4.576, 9.784, -10.334], [0.029, 1.81, -10.334], [-1.536, 11.536, -9.826], [3.068, 3.564, -9.825], [-1.547, 6.215, -9.721], [1.525, 6.218, -9.734], [-0.009, 8.873, -9.735], [-3.061, 8.847, -9.739], [1.553, 0.901, -9.73], [-0.024, 3.591, -9.739], [3.072, 3.561, -7.913], [-1.536, 11.54, -7.913], [1.536, 6.22, -7.856], [-0.001, 8.881, -7.857], [-4.606, 11.553, -7.86], [-1.543, 6.216, -7.845], [-3.065, 8.866, -7.859], [-0.009, 3.573, -7.859], [-1.544, 13.32, -7.283], [-3.067, 10.656, -7.262], [1.541, 2.677, -7.262], [-0.004, 10.662, -7.254], [3.077, 5.325, -7.254], [1.535, 7.993, -7.231], [-1.534, 7.991, -7.229], [-0.001, 5.336, -7.229], [-4.618, 7.998, -5.354], [-3.072, 10.66, -5.358], [-3.076, 5.33, -5.341], [-1.537, 7.994, -5.341], [-1.536, 2.661, -5.353], [0.001, 5.331, -5.34], [-0.003, -0.001, -5.368], [1.542, 2.669, -5.358], [-1.539, 11.55, -4.723], [1.538, 0.888, -4.733], [0.0, 8.886, -4.716], [-3.078, 8.884, -4.721], [1.542, 6.216, -4.716], [-1.538, 6.218, -4.712], [3.079, 3.551, -4.723], [0.002, 3.55, -4.721], [-1.538, 11.546, -2.831], [1.538, 0.888, -2.831], [0.0, 8.882, -2.831], [-3.077, 8.882, -2.831], [1.538, 6.217, -2.831], [-1.538, 6.217, -2.831], [3.077, 3.553, -2.831], [0.0, 3.553, -2.831], [-3.077, 12.434, -2.204], [0.0, 1.776, -2.204], [-1.538, 9.77, -2.204], [-4.615, 9.77, -2.204], [0.0, 7.105, -2.204], [-3.077, 7.105, -2.204], [1.538, 4.441, -2.204], [-1.538, 4.441, -2.204], [-3.077, 12.434, -0.317], [0.0, 1.776, -0.317], [-1.538, 9.77, -0.317], [-4.615, 9.77, -0.317], [0.0, 7.105, -0.317], [-3.077, 7.105, -0.317], [1.538, 4.441, -0.317], [-1.538, 4.441, -0.317], [-4.615, 7.993, 0.307], [-3.077, 10.658, 0.307], [-3.077, 5.329, 0.307], [-1.538, 7.993, 0.307], [-1.538, 2.664, 0.307], [0.0, 5.329, 0.307], [0.0, 0.0, 0.307], [1.538, 2.664, 0.307], [-4.615, 7.993, 2.2], [-3.077, 10.658, 2.2], [-3.077, 5.329, 2.2], [-1.538, 7.993, 2.2], [-1.538, 2.664, 2.2], [0.0, 5.329, 2.2], [0.0, 0.0, 2.2], [1.538, 2.664, 2.2], [-3.077, 12.434, 2.831], [0.0, 1.776, 2.831], [-1.538, 9.77, 2.831], [-4.615, 9.77, 2.831], [0.0, 7.105, 2.831], [-3.077, 7.105, 2.831], [1.538, 4.441, 2.831], [-1.538, 4.441, 2.831], [-3.079, 12.431, 4.726], [-0.001, 1.779, 4.73], [-1.548, 9.771, 4.727], [-4.626, 9.767, 4.715], [-0.0, 7.109, 4.705], [-3.073, 7.095, 4.712], [1.544, 4.436, 4.713], [-1.523, 4.436, 4.719], [-1.539, 11.551, 5.377], [1.53, 0.884, 5.349], [-0.004, 8.887, 5.342], [-3.099, 8.865, 5.334], [1.537, 6.216, 5.311], [-1.52, 6.208, 5.343], [3.074, 3.547, 5.358], [0.021, 3.56, 5.382], [1.539, 6.229, 7.175], [-3.117, 8.843, 7.214], [-0.01, 8.886, 7.23], [1.522, 0.881, 7.237], [-1.507, 6.207, 7.233], [3.073, 3.549, 7.253], [-1.55, 11.559, 7.287], [0.042, 3.565, 7.3], [-1.53, 2.682, 7.782], [-3.102, 10.623, 7.787], [-3.066, 5.342, 7.775], [-1.556, 7.975, 7.786], [-0.016, 0.034, 7.92], [1.571, 2.626, 7.926], [-0.036, 10.632, 7.953], [0.038, 5.357, 7.95], [2.832, 5.626, 9.591], [-2.834, 10.357, 9.598], [-2.895, 5.038, 9.604], [-1.692, 8.29, 9.612], [-0.073, 0.408, 9.836], [1.637, 2.272, 9.845], [-0.353, 10.391, 9.914], [0.351, 5.604, 9.911], [-2.301, 6.664, 11.355], [0.013, 7.984, 11.432], [-4.36, 10.255, 11.456], [-0.253, 3.087, 11.454], [-2.139, 11.818, 11.478], [2.129, 4.201, 11.49], [-4.487, 7.827, 12.664], [-0.125, 5.508, 12.685], [-2.165, 9.174, 12.754], [2.175, 6.828, 12.773], [-0.354, 0.727, 12.938], [1.9, 1.959, 12.942], [-2.309, 6.67, 14.045], [-4.346, 10.186, 14.149], [-0.266, 3.148, 14.154], [0.002, 7.998, 14.159], [-2.037, 11.527, 14.19], [2.043, 4.469, 14.201], [-2.171, 9.081, 15.493], [1.923, 2.004, 15.555], [-0.14, 5.585, 15.487], [-4.471, 7.75, 15.482], [-0.377, 0.672, 15.556], [-2.439, 4.256, 15.5], [-4.35, 10.205, 16.868], [-0.262, 3.126, 16.871], [-2.308, 6.665, 16.852], [-2.032, 11.517, 16.874], [2.031, 4.48, 16.879], [-0.003, 7.999, 16.879], [-4.467, 7.757, 18.231], [-0.382, 0.673, 18.214], [-2.443, 4.254, 18.234], [-2.165, 9.084, 18.241], [1.924, 2.0, 18.211], [-0.141, 5.58, 18.244], [-2.042, 11.537, 19.56], [2.045, 4.459, 19.562], [-0.001, 7.997, 19.619], [-4.338, 10.186, 19.576], [-0.275, 3.149, 19.578], [-2.312, 6.666, 19.642], [-2.168, 9.075, 21.019], [1.913, 1.998, 20.857], [-0.154, 5.585, 21.021], [-4.482, 7.765, 20.978], [-0.394, 0.662, 20.864], [-2.442, 4.234, 20.979]]}, "structure_relaxed_in_r2scan": {"lattice_angstrom": [[4.615, 2.664, 0.0], [-6.153, 10.658, 0.0], [1.46, 1.735, 37.449]], "species": ["Nb", "Nb", "Zn", "Zn", "Nb", "Zn", "Zn", "Zn", "Zn", "Zn", "Zn", "Zn", "Zn", "Zn", "Zn", "Zn", "Nb", "Nb", "Si", "Si", "Si", "Si", "Si", "Si", "Si", "Si", "C", "C", "C", "C", "C", "C", "C", "C", "Si", "Si", "Si", "Si", "Si", "Si", "Si", "Si", "C", "C", "C", "C", "C", "C", "C", "C", "Si", "Si", "Si", "Si", "Si", "Si", "Si", "Si", "C", "C", "C", "C", "C", "C", "C", "C", "Si", "Si", "Si", "Si", "Si", "Si", "Si", "Si", "C", "C", "C", "C", "C", "C", "C", "C", "Si", "Si", "Si", "Si", "Si", "Si", "Si", "Si", "C", "C", "C", "C", "C", "C", "C", "C", "Si", "Si", "Si", "Si", "Si", "Si", "Si", "Si", "C", "C", "C", "C", "C", "C", "C", "C", "Si", "Si", "Si", "Si", "Si", "Si", "Si", "Si", "C", "C", "C", "C", "C", "C", "C", "C", "Si", "Si", "Si", "Si", "Si", "Si", "Si", "Si", "C", "C", "C", "C", "C", "C", "C", "C", "Si", "Si", "Si", "Si", "Si", "Si", "Si", "Si", "Zn", "Nb", "Zn", "Zn", "Nb", "Nb", "Zn", "Zn", "Zn", "Zn", "Zn", "Zn", "Nb", "Nb", "Nb", "Zn", "Zn", "Zn", "Zn", "Zn", "Zn", "Zn", "Zn", "Zn", "Zn", "Zn", "Zn", "Nb", "Nb", "Nb", "Zn", "Zn", "Zn", "Zn", "Zn", "Zn", "Zn", "Zn", "Zn", "Nb", "Nb", "Nb", "Zn", "Zn", "Zn", "Zn", "Zn", "Zn"], "cartesian_positions_angstrom": [[0.543, 2.725, -15.168], [-3.525, 9.768, -15.168], [2.869, 4.044, -15.139], [-1.219, 11.122, -15.138], [-1.381, 6.309, -15.056], [0.937, 7.648, -15.0], [0.451, 0.262, -13.977], [-3.44, 12.226, -13.97], [0.847, 4.962, -13.622], [-1.434, 8.914, -13.619], [-1.532, 3.701, -13.45], [-3.715, 7.483, -13.447], [0.002, 7.107, -12.744], [-3.657, 9.962, -12.546], [0.643, 2.512, -12.546], [-2.239, 5.813, -12.47], [3.066, 3.658, -12.311], [-1.454, 11.487, -12.311], [-3.105, 12.42, -10.439], [-1.526, 9.698, -10.425], [1.481, 4.49, -10.426], [-1.574, 4.456, -10.415], [-3.084, 7.07, -10.416], [0.001, 7.107, -10.379], [-4.555, 9.8, -10.338], [0.055, 1.816, -10.338], [-1.52, 11.539, -9.84], [3.078, 3.575, -9.84], [-1.532, 6.223, -9.704], [1.532, 6.225, -9.736], [0.002, 8.875, -9.736], [-3.055, 8.851, -9.739], [1.554, 0.899, -9.707], [-0.017, 3.589, -9.739], [3.074, 3.566, -7.906], [-1.53, 11.539, -7.906], [1.538, 6.224, -7.863], [0.005, 8.88, -7.863], [-4.602, 11.555, -7.848], [-1.533, 6.222, -7.844], [-3.057, 8.866, -7.861], [-0.005, 3.58, -7.861], [-1.543, 13.321, -7.28], [-3.062, 10.657, -7.256], [1.544, 2.68, -7.256], [0.001, 10.665, -7.251], [3.082, 5.328, -7.252], [1.542, 7.997, -7.226], [-1.529, 7.997, -7.219], [0.006, 5.338, -7.219], [-4.616, 7.998, -5.354], [-3.068, 10.659, -5.356], [-3.074, 5.331, -5.343], [-1.534, 7.996, -5.34], [-1.536, 2.663, -5.354], [0.004, 5.333, -5.34], [-0.004, -0.001, -5.366], [1.543, 2.672, -5.356], [-1.537, 11.55, -4.721], [1.538, 0.889, -4.732], [0.003, 8.887, -4.713], [-3.077, 8.885, -4.718], [1.544, 6.218, -4.713], [-1.536, 6.219, -4.709], [3.08, 3.553, -4.721], [0.002, 3.551, -4.718], [-1.538, 11.546, -2.831], [1.538, 0.888, -2.831], [0.0, 8.882, -2.831], [-3.077, 8.882, -2.831], [1.538, 6.217, -2.831], [-1.538, 6.217, -2.831], [3.077, 3.553, -2.831], [0.0, 3.553, -2.831], [-3.077, 12.434, -2.204], [0.0, 1.776, -2.204], [-1.538, 9.77, -2.204], [-4.615, 9.77, -2.204], [0.0, 7.105, -2.204], [-3.077, 7.105, -2.204], [1.538, 4.441, -2.204], [-1.538, 4.441, -2.204], [-3.077, 12.434, -0.317], [0.0, 1.776, -0.317], [-1.538, 9.77, -0.317], [-4.615, 9.77, -0.317], [0.0, 7.105, -0.317], [-3.077, 7.105, -0.317], [1.538, 4.441, -0.317], [-1.538, 4.441, -0.317], [-4.615, 7.993, 0.307], [-3.077, 10.658, 0.307], [-3.077, 5.329, 0.307], [-1.538, 7.993, 0.307], [-1.538, 2.664, 0.307], [0.0, 5.329, 0.307], [0.0, 0.0, 0.307], [1.538, 2.664, 0.307], [-4.615, 7.993, 2.2], [-3.077, 10.658, 2.2], [-3.077, 5.329, 2.2], [-1.538, 7.993, 2.2], [-1.538, 2.664, 2.2], [0.0, 5.329, 2.2], [0.0, 0.0, 2.2], [1.538, 2.664, 2.2], [-3.077, 12.434, 2.831], [0.0, 1.776, 2.831], [-1.538, 9.77, 2.831], [-4.615, 9.77, 2.831], [0.0, 7.105, 2.831], [-3.077, 7.105, 2.831], [1.538, 4.441, 2.831], [-1.538, 4.441, 2.831], [-3.081, 12.435, 4.728], [-0.0, 1.778, 4.732], [-1.547, 9.774, 4.725], [-4.624, 9.769, 4.715], [-0.002, 7.109, 4.704], [-3.075, 7.097, 4.71], [1.541, 4.436, 4.715], [-1.522, 4.439, 4.719], [-1.539, 11.555, 5.37], [1.532, 0.883, 5.348], [-0.005, 8.888, 5.334], [-3.096, 8.866, 5.327], [1.536, 6.219, 5.305], [-1.523, 6.211, 5.338], [3.072, 3.55, 5.356], [0.02, 3.558, 5.379], [1.54, 6.234, 7.164], [-3.111, 8.849, 7.203], [-0.008, 8.892, 7.217], [1.519, 0.886, 7.24], [-1.509, 6.21, 7.227], [3.072, 3.552, 7.256], [-1.553, 11.57, 7.28], [0.043, 3.562, 7.298], [-1.536, 2.69, 7.78], [-3.102, 10.625, 7.781], [-3.07, 5.349, 7.776], [-1.551, 7.978, 7.782], [-0.021, 0.042, 7.926], [1.572, 2.626, 7.929], [-0.033, 10.639, 7.935], [0.037, 5.36, 7.932], [2.777, 5.618, 9.578], [-2.793, 10.369, 9.58], [-2.936, 5.01, 9.597], [-1.673, 8.32, 9.6], [-0.083, 0.419, 9.854], [1.659, 2.258, 9.857], [-0.304, 10.415, 9.896], [0.313, 5.59, 9.893], [-2.303, 6.668, 11.331], [0.003, 8.008, 11.443], [-4.334, 10.199, 11.427], [-0.266, 3.124, 11.408], [-2.101, 11.766, 11.477], [2.114, 4.223, 11.479], [-4.463, 7.814, 12.725], [-0.14, 5.521, 12.717], [-2.153, 9.165, 12.772], [2.164, 6.833, 12.758], [-0.358, 0.715, 12.89], [1.904, 1.957, 12.889], [-2.303, 6.666, 14.061], [-4.34, 10.204, 14.13], [-0.269, 3.13, 14.122], [0.004, 7.998, 14.183], [-2.037, 11.547, 14.199], [2.042, 4.454, 14.197], [-2.167, 9.094, 15.514], [1.915, 2.006, 15.547], [-0.134, 5.564, 15.51], [-4.474, 7.767, 15.513], [-0.375, 0.671, 15.548], [-2.441, 4.239, 15.511], [-4.35, 10.199, 16.877], [-0.262, 3.133, 16.875], [-2.306, 6.666, 16.872], [-2.049, 11.54, 16.882], [2.051, 4.458, 16.882], [0.002, 7.997, 16.9], [-4.475, 7.768, 18.253], [-0.386, 0.67, 18.231], [-2.437, 4.238, 18.254], [-2.174, 9.098, 18.257], [1.915, 1.999, 18.232], [-0.133, 5.564, 18.257], [-2.044, 11.528, 19.583], [2.035, 4.462, 19.583], [0.008, 8.004, 19.643], [-4.353, 10.196, 19.601], [-0.273, 3.128, 19.6], [-2.302, 6.67, 19.645], [-2.165, 9.075, 21.022], [1.914, 1.998, 20.886], [-0.148, 5.585, 21.02], [-4.473, 7.767, 20.992], [-0.4, 0.662, 20.888], [-2.436, 4.241, 20.99]]}}], "notes_on_the_results": {"notes": ["at hole barriers under 0.48 eV the Fermi level is inside r²SCAN's own valence band, whose holes may hold the barrier up", "the search could add or remove atoms at the chemical potentials given, as if from a reservoir, and the interface energy includes what that gained; had the two crystals been their only source, with pure elements left over, the same cells would give 2.00 J/m², or less if those elements reacted in turn"]}, "run_times": ["structure search with the learned potential PET-MAD, 3 runs (77 to 223 atoms): 471 to 1,371 s each on 16 vCPUs (AMD EPYC).", "r²SCAN relaxation in our DFT code, 3 runs (77 to 223 atoms): 144 to 558 s each on 16 vCPUs (Intel Xeon).", "r²SCAN single point in our DFT code (223 atoms): 1,954 s on 16 vCPUs (Intel Xeon).", "r²SCAN single point in our DFT code, 2 runs (77 to 202 atoms): 71 to 171 s each on 16 vCPUs (Intel Xeon)."]}